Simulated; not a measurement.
{"material": "amorphous SiO₂/largely crystalline HfO₂ with an oxide layer of Rb", "family": "dipole layers between amorphous silica and largely crystalline hafnia", "design": {"dopant": "Rb", "codopant": null, "share": 50}, "added_cations_1e14_per_cm2": {"Rb": 7.26}, "method": "Learned potentials made this structure. NEP89 quenched the two films, and PET-MAD relaxed them, and then, with every mass set to 25 u, melted the middle of the stack at 5000 K, held it at 3200 K for 4.5 ps, cooled it to 1400 K in 9 ps and then to 100 K, and relaxed it. r²SCAN at 500 eV (PAW, Γ point, dipole correction) then relaxed it for up to 12 steps, towards 0.12 eV/Å. Atoms tagged 0 stayed where the potentials put them, and those tagged 2 moved as one body. The undoped stacks' and crystalline oxides' values were calculated beforehand in the DFT code, with the same PAW files. A threshold shift is the vacuum step of a blank, which is the same stack with a layer of HfO₂, less this stack's.", "check_against_measurements": "This method missed its check: for six elements, differences between mean shifts were 0.32 V off, where 0.25 was allowed and predicting no change gives 0.44. That supports a large change's direction, and not its size. The other quantities are unchecked. No measured shift was compared for Rb.", "limits": "There is no silicon channel, gate metal or fixed charge, and the layer was put at the interface by hand. The potentials have no explicit long-range electrostatics. PET-MAD's energies favour large dipoles more than r²SCAN's do, so it probably exaggerates differences between layers. The slab's free faces can set its gap. The melt's height is fixed by an assumed volume for each oxide, which the added thickness mostly repeats.", "note": "This is one small glass. Its step scatters from glass to glass by 0.6 to 1.2 V, depending on the layer, so only the mean of many is a prediction. A state's shares are as the DFT code divides it among the atoms, and another division would give other shares.", "zero_of_the_shifts": "The blank only adds HfO₂ to HfO₂, which should shift nothing, yet its vacuum step lies 0.26 ± 0.05 V from that of the stack with no layer, for an unknown cause. So the zero of these shifts is unsure by about that much, and those from the blank were mostly more negative than the measured ones.", "threshold_shift_of_all_cells_V": {"mean": -2.166, "standard_error": 0.126, "cells": 112, "mean_from_the_stack_with_no_layer": -1.906}, "r2SCAN": {"vacuum_step_hafnia_less_silica_eV": 0.234, "slab_gap_eV": 3.92, "highest_filled_state_shares": {"O": 0.94, "Si": 0.0, "Hf": 0.05, "Rb": 0.01}, "lowest_empty_state_shares": {"O": 0.68, "Si": 0.25, "Hf": 0.01, "Rb": 0.07}, "threshold_shift_V": -1.523, "largest_force_left_eV_per_angstrom": 0.187, "dopants": {"Rb": {"effective_coordination_number": 4.95, "oxygen_bond_angstrom": 2.864, "share_of_its_oxygens_on_Si": 0.52, "share_of_its_oxygens_on_Hf": 0.52}}, "Si_O_Si_bridges": 45, "oxygens_on_one_Si": 6, "O_O_bonds": 0}, "structure_from_the_learned_potentials": {"cell_angstrom": [10.5, 10.5, 29.0], "elements": "O O O Si O Si Si Si Si O O O Si O O Si O O Si O Si O O Si O Si O Si O Si O O O O O Si O O Si O Si O O O O O O Si O O O O O O O Si O Si Si Si Si O Si O O O O O Si O O O O Hf O Hf Hf O O O O O O O O O Hf Hf O O O Hf O Hf O O O O Hf O Hf O O O Hf O Hf Hf O O O O Hf Hf Hf O Hf Hf O Hf O O O Hf Hf Hf O O O Hf O Hf O O O O O O O O Hf O O O Rb O Rb O O O Rb Rb Rb Rb Rb Rb", "tags": "101001111001011111000011000010001111110101010010000100011110101101010100221221221222211121211122222122112111212212211112111122121221112121111222111111111111", "positions_angstrom": [[3.103, 5.573, 9.861], [8.64, 5.703, 7.396], [2.154, 9.797, 9.027], [5.654, 4.928, 6.587], [6.681, 10.021, 8.696], [5.313, 0.322, 8.52], [0.714, 4.314, 11.833], [4.109, 6.667, 10.493], [1.765, 4.905, 9.125], [6.353, 4.644, 8.033], [8.553, 8.902, 7.278], [1.17, 9.997, 14.143], [1.719, 0.686, 8.377], [4.157, 9.516, 12.332], [7.644, 6.322, 11.707], [10.062, 0.712, 10.443], [4.422, 9.674, 7.765], [8.829, 1.711, 10.847], [2.967, 1.622, 5.808], [2.766, 3.223, 5.497], [8.082, 9.222, 8.776], [2.188, 3.916, 7.866], [7.802, 7.792, 9.501], [1.365, 0.702, 13.026], [8.873, 7.211, 5.249], [7.969, 4.474, 8.243], [9.904, 9.843, 5.237], [2.728, 4.519, 6.451], [10.021, 5.489, 11.722], [0.227, 0.651, 5.778], [0.451, 7.987, 6.619], [4.494, 1.259, 5.315], [7.915, 3.802, 12.213], [9.264, 9.987, 9.645], [8.313, 4.588, 9.791], [3.334, 8.814, 8.59], [0.84, 1.339, 9.615], [8.416, 1.534, 13.584], [8.563, 2.838, 5.855], [2.606, 0.864, 11.943], [8.208, 5.837, 5.826], [4.59, 0.645, 9.97], [2.876, 1.287, 7.402], [5.178, 1.502, 12.409], [8.455, 3.114, 7.469], [5.592, 3.574, 5.721], [10.354, 3.049, 12.35], [9.53, 8.482, 6.065], [0.432, 0.506, 7.394], [6.58, 5.996, 5.778], [1.726, 0.815, 5.116], [3.883, 8.158, 9.941], [4.114, 5.325, 6.712], [0.811, 6.047, 8.405], [7.326, 1.817, 5.44], [6.84, 7.241, 10.652], [6.298, 8.442, 11.564], [4.186, 0.524, 11.689], [5.074, 8.237, 12.68], [1.43, 6.865, 7.153], [8.848, 2.41, 12.372], [1.761, 5.754, 6.002], [8.531, 5.028, 11.351], [1.017, 4.052, 10.226], [8.563, 4.352, 5.17], [4.196, 6.885, 12.117], [5.712, 1.647, 7.554], [5.644, 6.29, 10.066], [5.797, 2.002, 5.983], [0.158, 0.256, 11.916], [2.737, 7.598, 7.783], [9.898, 2.016, 5.474], [8.255, 3.029, 22.07], [9.728, 10.028, 23.455], [1.48, 2.019, 13.949], [9.73, 3.028, 23.455], [1.891, 8.278, 22.352], [4.228, 0.633, 19.54], [0.524, 4.776, 23.823], [3.004, 6.528, 22.067], [9.819, 4.13, 19.573], [5.725, 6.53, 21.874], [8.583, 1.28, 23.884], [3.332, 4.778, 23.882], [8.253, 6.531, 22.071], [3.137, 2.918, 19.258], [5.045, 2.395, 19.806], [2.737, 6.641, 19.539], [0.524, 8.279, 23.826], [1.503, 9.768, 17.71], [5.724, 10.028, 21.874], [0.831, 9.851, 19.56], [4.467, 8.031, 19.512], [9.416, 5.955, 19.845], [0.478, 3.028, 21.867], [5.772, 1.278, 23.83], [3.006, 3.028, 22.067], [8.584, 8.28, 23.884], [4.478, 3.027, 23.457], [4.392, 5.348, 19.314], [7.141, 1.28, 22.359], [3.331, 1.279, 23.88], [6.58, 7.091, 17.713], [0.727, 6.609, 19.039], [7.143, 4.779, 22.357], [0.092, 4.718, 15.637], [5.991, 6.545, 19.505], [0.378, 9.82, 16.082], [0.475, 10.027, 21.868], [7.407, 5.217, 20.157], [0.476, 6.529, 21.868], [8.584, 4.781, 23.883], [8.084, 8.555, 17.925], [7.139, 8.28, 22.36], [1.893, 4.777, 22.352], [1.228, 1.241, 20.138], [0.601, 6.116, 17.034], [1.115, 2.971, 15.698], [1.925, 4.81, 12.658], [4.475, 10.028, 23.458], [1.953, 8.389, 20.304], [5.39, 3.148, 18.024], [1.965, 4.887, 20.349], [3.528, 4.081, 17.718], [1.892, 1.279, 22.351], [9.729, 6.529, 23.455], [9.109, 6.537, 17.909], [5.773, 4.778, 23.828], [2.706, 6.073, 17.515], [4.476, 6.527, 23.458], [5.727, 3.028, 21.873], [5.648, 9.822, 19.734], [3.111, 3.33, 15.928], [7.119, 8.219, 20.178], [3.331, 8.278, 23.88], [0.752, 7.72, 15.954], [0.523, 1.279, 23.823], [6.698, 1.208, 20.23], [5.583, 8.096, 14.152], [8.936, 9.274, 16.255], [1.121, 3.194, 19.66], [3.003, 10.029, 22.068], [8.252, 10.029, 22.071], [5.771, 8.278, 23.833], [8.547, 9.332, 13.194], [6.598, 9.902, 17.983], [5.675, 3.253, 10.401], [1.316, 3.773, 17.735], [9.499, 9.33, 19.127], [0.19, 1.348, 16.369], [4.082, 3.749, 13.5], [7.733, 5.935, 15.342], [1.528, 7.351, 13.304], [6.23, 0.805, 14.974], [4.149, 8.464, 16.575], [8.292, 2.059, 18.104]]}, "structure_after_r2SCAN": {"cell_angstrom": [10.5, 10.5, 29.0], "elements": "O O O Si O Si Si Si Si O O O Si O O Si O O Si O Si O O Si O Si O Si O Si O O O O O Si O O Si O Si O O O O O O Si O O O O O O O Si O Si Si Si Si O Si O O O O O Si O O O O Hf O Hf Hf O O O O O O O O O Hf Hf O O O Hf O Hf O O O O Hf O Hf O O O Hf O Hf Hf O O O O Hf Hf Hf O Hf Hf O Hf O O O Hf Hf Hf O O O Hf O Hf O O O O O O O O Hf O O O Rb O Rb O O O Rb Rb Rb Rb Rb Rb", "tags": "101001111001011111000011000010001111110101010010000100011110101101010100221221221222211121211122222122112111212212211112111122121221112121111222111111111111", "positions_angstrom": [[3.085, 5.659, 9.856], [8.64, 5.703, 7.396], [2.184, 9.785, 8.967], [5.654, 4.928, 6.587], [6.681, 10.021, 8.696], [5.331, 0.321, 8.49], [0.82, 4.148, 11.839], [4.134, 6.738, 10.461], [1.778, 4.911, 9.134], [6.353, 4.644, 8.033], [8.553, 8.902, 7.278], [1.472, 9.644, 13.948], [1.719, 0.686, 8.377], [4.638, 9.792, 12.496], [7.793, 6.307, 11.633], [10.065, 0.626, 10.467], [4.441, 9.712, 7.674], [8.842, 1.616, 10.911], [2.967, 1.622, 5.808], [2.766, 3.223, 5.497], [8.082, 9.222, 8.776], [2.188, 3.916, 7.866], [7.787, 7.749, 9.406], [1.507, 0.335, 12.832], [8.873, 7.211, 5.249], [7.969, 4.474, 8.243], [9.904, 9.843, 5.237], [2.728, 4.519, 6.451], [10.133, 5.346, 11.715], [0.227, 0.651, 5.778], [0.451, 7.987, 6.619], [4.494, 1.259, 5.315], [7.975, 3.767, 12.199], [9.267, 9.95, 9.619], [8.364, 4.536, 9.774], [3.38, 8.836, 8.514], [0.825, 1.291, 9.63], [8.356, 1.585, 13.659], [8.563, 2.838, 5.855], [2.603, 0.344, 11.612], [8.208, 5.837, 5.826], [4.654, 0.654, 9.93], [2.876, 1.287, 7.402], [4.809, 1.888, 12.28], [8.455, 3.114, 7.469], [5.592, 3.574, 5.721], [10.41, 2.924, 12.376], [9.53, 8.482, 6.065], [0.432, 0.506, 7.394], [6.58, 5.996, 5.778], [1.726, 0.815, 5.116], [4.053, 8.204, 9.811], [4.114, 5.325, 6.712], [0.811, 6.047, 8.405], [7.326, 1.817, 5.44], [6.91, 7.185, 10.617], [6.374, 8.411, 11.471], [4.209, 0.605, 11.612], [5.2, 8.295, 12.64], [1.43, 6.865, 7.153], [8.874, 2.359, 12.408], [1.761, 5.754, 6.002], [8.624, 4.969, 11.336], [1.093, 3.974, 10.207], [8.563, 4.352, 5.17], [4.118, 7.105, 12.054], [5.712, 1.647, 7.554], [5.659, 6.222, 10.151], [5.797, 2.002, 5.983], [0.142, 0.043, 11.887], [2.737, 7.598, 7.783], [9.898, 2.016, 5.474], [9.062, 2.492, 21.678], [10.536, 9.491, 23.062], [1.736, 1.689, 13.641], [10.538, 2.491, 23.063], [2.698, 7.741, 21.959], [5.053, 0.121, 19.066], [1.332, 4.239, 23.43], [3.812, 5.991, 21.675], [10.611, 3.598, 19.192], [6.532, 5.993, 21.481], [9.39, 0.742, 23.491], [4.139, 4.241, 23.489], [9.06, 5.994, 21.679], [3.933, 2.388, 18.858], [5.854, 1.886, 19.358], [3.524, 6.109, 19.201], [1.331, 7.742, 23.433], [2.425, 9.364, 17.353], [6.531, 9.491, 21.482], [1.679, 9.356, 19.149], [5.288, 7.496, 19.229], [10.202, 5.407, 19.544], [1.285, 2.49, 21.475], [6.58, 0.741, 23.438], [3.814, 2.491, 21.674], [9.391, 7.743, 23.491], [5.285, 2.49, 23.065], [5.186, 4.804, 18.921], [7.949, 0.742, 21.966], [4.138, 0.742, 23.488], [7.32, 6.503, 17.343], [1.495, 6.109, 18.731], [7.95, 4.242, 21.965], [0.687, 4.224, 15.433], [6.773, 6.008, 19.155], [0.984, 9.334, 15.942], [1.282, 9.49, 21.476], [8.189, 4.663, 19.782], [1.283, 5.992, 21.476], [9.392, 4.244, 23.49], [8.807, 7.976, 17.517], [7.947, 7.743, 21.968], [2.701, 4.24, 21.959], [2.078, 0.71, 19.772], [1.332, 5.647, 16.744], [1.747, 2.529, 15.446], [2.082, 4.61, 12.607], [5.282, 9.491, 23.066], [2.762, 7.873, 19.911], [6.155, 2.635, 17.544], [2.767, 4.343, 19.96], [4.262, 3.597, 17.34], [2.7, 0.742, 21.959], [10.536, 5.992, 23.062], [9.871, 6.03, 17.623], [6.58, 4.241, 23.435], [3.466, 5.588, 17.17], [5.283, 5.99, 23.065], [6.535, 2.49, 21.481], [6.432, 9.297, 19.372], [3.788, 2.858, 15.526], [7.994, 7.682, 19.765], [4.138, 7.741, 23.487], [1.485, 7.29, 15.736], [1.331, 0.742, 23.43], [7.485, 0.684, 19.832], [5.766, 7.913, 14.031], [9.562, 8.71, 15.839], [1.91, 2.657, 19.295], [3.81, 9.492, 21.675], [9.06, 9.492, 21.678], [6.579, 7.741, 23.44], [8.434, 9.292, 13.434], [7.348, 9.336, 17.618], [5.606, 3.31, 10.308], [2.108, 3.348, 17.407], [10.39, 9.002, 18.406], [0.877, 0.903, 16.198], [4.547, 4.453, 13.448], [8.356, 4.378, 15.782], [1.353, 7.163, 12.991], [5.766, 0.962, 14.793], [4.769, 8.095, 16.434], [9.01, 1.25, 17.637]]}, "run_times": ["melt and quench of 2 cells with the learned potential PET-MAD, 64 runs (156 atoms): 2,021 to 5,232 s each on 4 vCPUs (AMD EPYC, Intel Xeon).", "r²SCAN relaxation, 121 runs (156 atoms): 140 to 1,164 s each on 16 vCPUs (AMD EPYC, Intel Xeon).", "HSE06 single point, 4 runs (156 atoms): 389 to 1,005 s each on 16 vCPUs (AMD EPYC, Intel Xeon)."]}